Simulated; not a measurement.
{"formula": "MnWO4", "space_group": "P2_1/c", "property": "relaxed structure and formation energy", "method": {"name": "r²SCAN+U (U = 1.7 eV on Mn and 3 eV on W)", "program": "dft", "known_error": "On oxides and halides with a U in our tests, it missed measured formation enthalpies by 0.03 eV per atom and volumes by 1% on average. Its competing phases and elements may have used any of our builds. Put on one zero, their energies agreed within 0.13 meV per atom in nine of ten, but about one magnetic run in fifty ended in another state."}, "notes": ["A learned potential took the relaxation's first steps, and DFT finished it. No distortion of lower symmetry was looked for, except any that an order of spins or orbitals brings, so the crystal may be unstable against one.", "The values with spin–orbit coupling rest on a further run, with no atom moved and the spins started along c. All the others leave it out.", "The hull is built from a list of measured and predicted phases of these elements, in the same method. Most of those were relaxed by a learned potential and then loosely by DFT, which in a few left the potential's cell as it was.", "The energies of the metals with a U, and of O₂, F₂ and Cl₂, each have a shift that is fitted to measured formation enthalpies.", "A label such as O1 counts that element's sites, in the structure's order.", "The formation energy is relative to Mn's fitted energy, W's fitted energy and O₂'s fitted energy.", "Its gap is called direct or indirect in the zone of the magnetic cell, which is twice as large as the crystal's primitive cell and folds its bands.", "The formation energy isn't corrected for spin–orbit coupling.", "In our tests on oxides of divalent Mn or Ni, the gap in r²SCAN with a U was mostly too narrow, by up to 1.8 eV.", "r²SCAN+U can choose the wrong magnetic order, or give one to a crystal that really has none."], "caution": "Some of these results are doubtful; see the notes after them.", "structure": {"cell": {"a": 5.669, "b": 4.76, "c": 5.571, "beta": 111.44}, "sites": [["Mn", "2a", 0, 0, 0], ["W", "2d", 0.5, 0, 0.5], ["O", "4e", 0.1851, 0.1755, 0.3834], ["O", "4e", 0.3751, 0.7234, 0.6866]], "relaxed_in": "r²SCAN+U (U = 1.7 eV on Mn and 3 eV on W)", "before_relaxation": {"source": "a calculated one from the Alexandria database", "space_group": "P2_1/c", "cell": {"a": 5.778, "b": 4.847, "c": 5.661, "beta": 111.61}, "sites": [["Mn", "2a", 0, 0, 0], ["W", "2d", 0.5, 0, 0.5], ["O", "4e", 0.1847, 0.1742, 0.3821], ["O", "4e", 0.3743, 0.7223, 0.6853]]}}, "values": {"formation_energy_eV_per_atom": -2.16, "energy_above_hull_meV_per_atom": 95, "band_gap_eV": 0.42, "gap_is_direct": true, "least_direct_gap_eV": 0.42, "density_g_per_cm3": 7.19, "volume_Å3_per_atom": 11.66, "magnetic_order": "antiferromagnetic", "kind_of_order_is_decided_in_this_method": false, "net_moment_μB_per_formula_unit": 0.0, "band_gap_with_spin_orbit_eV": 0.41, "dimensions_of_bonding": 3, "is_polar": false, "nearest_neighbours_Å": {"W–O": 1.86, "Mn–O": 2.1}, "neighbours": {"Mn": "6 O (2 at 2.10, 2 at 2.17 and 2 at 2.26 Å) [MnO₆ octahedron, angles 72 to 108°]", "W": "6 O (2 at 1.86, 2 at 1.94 and 2 at 1.96 Å) [WO₆ octahedron, angles 87 to 93°]", "O1": "1 W at 1.86 Å and 2 Mn at 2.10 and 2.17 Å", "O2": "2 W at 1.94 and 1.96 Å (139° apart) and 1 Mn at 2.26 Å"}, "shortest_distances_of_other_pairs_Å": {"Mn–W": 3.17, "Mn–Mn": 3.66, "W–W": 3.66}, "lowest_mixture_of_other_formulas": [{"formula": "Mn3WO6", "space_group": "R-3", "share_of_atoms": 0.556, "formation_energy_eV_per_atom": -2.126, "structure_is_from": "the Materials Project"}, {"formula": "WO3", "space_group": "Pbcn", "share_of_atoms": 0.444, "formation_energy_eV_per_atom": -2.2, "structure_is_from": "the Materials Project"}], "energy_above_that_mixture_meV_per_atom": -1}, "measured": ["Measured on MnWO4 (monoclinic, P2/c): density 7.135 g/cm³.", "Measured on MnWO4 (huebnerite, P2/c): density 7.2 g/cm³ (mineral, from specific gravity).", "Measured on MnWO4 (monoclinic, P2/c): formation enthalpy -2.254 eV/atom (298 K).", "Measured on MnWO4 (P2/c): formation enthalpy -1306 kJ/mol (298 K).", "Measured on MnWO4 (monoclinic, P2/c): formation enthalpy -1305 kJ/mol (298 K).", "Measured on MnWO4 (P2/c): volume 11.58 Å³/atom (diffraction)."], "notes_on_the_results": {"notes": ["Through its 6 O, Mn shares edges with 2 W, and corners with 4 Mn (Mn–O–Mn 118°) and 4 W. Through its 6 O, W shares edges with 2 Mn, and corners with 4 Mn and 4 W (W–O–W 139°).", "The crystal lies 95 meV per atom above another structure of this formula, a measured one (COD 9013908) in space group P2/c. That structure has a formation energy of −2.255 eV per atom and 11.6 Å³ per atom, and is listed with 12 atoms in its primitive cell. On its own mesh of k-points, that structure's gap is 2.5 eV in r²SCAN+U (a full calculation may find another magnetic order, and a gap that differs by about 1 eV).", "The magnetic order is undecided, since the lowest states are too close to rank with confidence.", "The gap depends on the order: in r²SCAN+U and on the same k-points, another state, with a net moment of 5.0 μB per formula unit, has no gap.", "Occupations of the d shells' natural orbitals, out of 1 for each spin, with U = 1.7 eV on Mn and 3 eV on W: Mn, majority 1.00 × 2, 0.99, 0.98, 0.96 and minority 0.10, 0.08, 0.03 × 2, 0.02; W, 0.40, 0.38, 0.36, 0.34, 0.30 in both spins.", "The electrons with a U may settle in several states, and this is the lowest that a search found in this cell."]}, "run_times": {"relaxation_and_ground_state": ["The learned potential PET-OMat, first guess at the structure, which DFT may not use (12 atoms): 9 s on 4 vCPUs (AMD EPYC).", "r²SCAN+U single point, 11 runs (spin-polarised): from 13 s (12 atoms, 64 k-points) to 19 s (12 atoms, 144 k-points, light settings) on 4 vCPUs (AMD EPYC), summing to 3.0 min.", "r²SCAN+U single point, 11 runs (spin-polarised): from 8 s (12 atoms, 120 k-points, light settings) to 40 s (24 atoms, 336 k-points) on 16 vCPUs (AMD EPYC), summing to 2.9 min.", "r²SCAN+U search for the lowest filling of the orbitals, 2 runs (spin-polarised, light settings): 16 s (24 atoms, 8 k-points) and 37 s (12 atoms, 3×3×3 k-mesh) on 4 vCPUs (AMD EPYC).", "r²SCAN+U relaxation, 3 runs (spin-polarised): from 18 s (12 atoms, 120 k-points, 7 steps) to 26 s (24 atoms, 64 k-points, 6 steps) on 16 vCPUs (AMD EPYC), summing to 65 s.", "r²SCAN+U single point with band energies, 3 runs (24 atoms, spin-polarised): from 15 s (48 k-points, bands at 14 k-points) to 72 s (336 k-points, bands at 154 k-points) on 16 vCPUs (AMD EPYC), summing to 2.0 min.", "r²SCAN+U+SOC single point with band energies (24 atoms, 48 k-points, bands at 14 k-points): 34 s on 16 vCPUs (AMD EPYC).", "Together these used 2.0 vCPU-hours."]}}